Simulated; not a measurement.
{"formula": "CsTlCeBr6", "space_group": "P-31c", "property": "refractive index and optical absorption", "method": {"name": "r²SCAN+rVV10 by independent particles, moved to HSE06's gap, without excitons, local fields, phonons or spin–orbit coupling", "program": "dft", "known_error": "In our tests on 54 crystals with direct gaps over 1.2 eV, it missed the refractive index measured below the gap by 3% on average, while Abbe numbers were about a quarter too high, and absorption near the edge was often only half the measured."}, "notes": ["If p, d or f levels of Tl form a band edge, spin–orbit coupling mixes them, which can brighten a weak or forbidden transition, though not one that parity forbids, and can shrink the spread between polarisations. r²SCAN+rVV10 misplaces the f levels of Ce, so the transitions from or to them are unreliable.", "The onsets share the error of HSE06's gap. In our three tests on gaps that end in an empty f level, HSE06 without spin–orbit coupling lay 0 to 1.1 eV above the measured optical gap.", "In our tests on five halides of Tl or Pb, HSE06's gap with the coupling was 0.4 to 1.0 eV narrower than the measured one.", "Coordinates of k are in the reciprocal axes of the conventional cell.", "The remaining notes are on the crystal's structure and ground state.", "r²SCAN leaves the 4f electron of trivalent Ce at the Fermi level, which can make an insulator a metal. A partly filled 4f shell has several states in r²SCAN, and a calculation can end in one that is up to 0.1 eV per atom above the lowest.", "Without spin–orbit coupling, the gap in r²SCAN+rVV10 of a halide of Tl or Pb is typically about 10% too narrow.", "With spin–orbit coupling a gap in r²SCAN+rVV10 is usually too narrow, so it needn't be nearer the real one than the gap without."], "caution": "Some of these results are doubtful; see the notes after them.", "structure": {"cell": {"a": 8.153, "c": 13.304}, "sites": [["Cs", "2b", 0, 0, 0], ["Tl", "2c", "1/3", "2/3", 0.25], ["Ce", "2d", "2/3", "1/3", 0.25], ["Br", "12i", 0.043, 0.4007, 0.6286]], "relaxed_in": "r²SCAN+rVV10", "starting_structure": "a calculated one from the Alexandria database"}, "values": {"refractive_index_at_long_wavelengths": 1.88, "electronic_permittivity": 3.55, "refractive_index_at_589_nm": 2.08, "refractive_index_at_589_nm_by_polarisation": {"across c": 2.15, "along c": 1.94}, "birefringence_at_long_wavelengths": 0.081, "birefringence_at_589_nm": 0.208, "abbe_number": null, "onset_of_direct_absorption_at_1_per_μm_eV": 2.34, "onset_above_band_gap_eV": 0.12, "onset_of_direct_absorption_at_10_per_μm_eV": 2.39, "direct_absorption_at_589_nm_per_μm": 0, "efficiency_of_an_ideal_solar_cell_0.5_μm_thick_by_direct_absorption_percent": 14.6}, "ground_state": {"method": "r²SCAN+rVV10", "program": "dft", "energy_above_hull_meV_per_atom": 74, "magnetic_order": "none"}, "notes_on_the_results": {"notes": ["Every transition is moved up by 1.01 eV, which makes the least direct gap 2.23 eV, as in HSE06. That is also its band gap.", "The transition across r²SCAN+rVV10's least direct gap, at a point near k = (0.48, −0.19, 0.04), is forbidden or nearly so: its Kane energy 2|p|²/m is under 0.01 eV. The first transition at that point whose mean Kane energy is 1 eV or more lies 2.51 eV higher.", "Some polarisation reaches 1 per μm at 2.34 eV, and at 2.61 eV all of them do, a spread of 0.27 eV. By axis, it is first reached at 2.34 eV across c and 2.61 eV along c.", "Up to 9 eV, the mean ε₂, smoothed by 0.1 eV, has 6 peaks, of which the lowest in energy and the most prominent are 1.6 at 2.6 eV, 3.5 at 4.7 eV, 3.2 at 5.8 eV and 5.1 at 6.8 eV.", "The mean index rises by 0.3830 from 656 to 486 nm, for an Abbe number of 2.8, which doesn't count, since the crystal absorbs at or near those wavelengths.", "Sunlight (AM1.5G) offers 10.2 mA/cm² above the band gap of 2.23 eV, of which a film 500 nm thick on a mirror, with no reflection at its front, absorbs 8.3. With only the radiative loss of a perfect absorber with that gap, a film's efficiency would be 14.6%.", "Spin–orbit coupling, which is left out, narrows the least direct gap by 0.21 eV, and may move the onsets by as much. The absorption at 589 nm could then be much stronger.", "The remaining notes are on the crystal's structure and ground state.", "Its Ce comes out tetravalent, with no moment, which is doubtful in a compound without N, O, F or Cl: in our tests Ce was trivalent in all 30 such compounds that had a gap and a measured structure, though most of their formulas ask for that. So the real crystal, if it exists, may have moments on Ce, and then a narrower gap or none, whatever the method's usual error."]}, "run_times": {"this_property": ["HSE06 single point with band energies (18 atoms, 32 k-points, bands at 1 k-point): 2.4 min on 32 vCPUs (Intel Xeon).", "r²SCAN+rVV10 single point with independent-particle optics (18 atoms, 24 k-points, 226 bands, k·p interpolation between the k-points): 2.2 min on 4 vCPUs (Intel Xeon).", "r²SCAN+rVV10 single point with independent-particle optics (18 atoms, 24 k-points, 1 k-point for the optics, 57 empty bands): 99 s on 4 vCPUs (Intel Xeon).", "Together these used 91 vCPU-minutes."]}}